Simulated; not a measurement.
{"material": "amorphous SiO₂/largely crystalline HfO₂ with an oxide layer of 50% Ca and 50% Ga", "family": "dipole layers between amorphous silica and largely crystalline hafnia", "design": {"dopant": "Ca", "codopant": "Ga", "share": 50}, "added_cations_1e14_per_cm2": {"Ca": 3.63, "Ga": 3.63}, "method": "Learned potentials made this structure. NEP89 quenched the two films, and PET-MAD relaxed them, and then, with every mass set to 25 u, melted the middle of the stack at 5000 K, held it at 3200 K for 4.5 ps, cooled it to 1400 K in 9 ps and then to 100 K, and relaxed it. r²SCAN at 500 eV (PAW, Γ point, dipole correction) then relaxed it for up to 12 steps, towards 0.12 eV/Å. Atoms tagged 0 stayed where the potentials put them, and those tagged 2 moved as one body. The undoped stacks' and crystalline oxides' values were calculated beforehand in the DFT code, with the same PAW files. A threshold shift is the vacuum step of a blank, which is the same stack with a layer of HfO₂, less this stack's.", "check_against_measurements": "This method missed its check: for six elements, differences between mean shifts were 0.32 V off, where 0.25 was allowed and predicting no change gives 0.44. That supports a large change's direction, and not its size. The other quantities are unchecked. No measured shift was compared for Ca. No measured shift was compared for Ga.", "limits": "There is no silicon channel, gate metal or fixed charge, and the layer was put at the interface by hand. The potentials have no explicit long-range electrostatics. PET-MAD's energies favour large dipoles more than r²SCAN's do, so it probably exaggerates differences between layers. The slab's free faces can set its gap. The melt's height is fixed by an assumed volume for each oxide, which the added thickness mostly repeats.", "note": "This is one small glass. Its step scatters from glass to glass by 0.6 to 1.2 V, depending on the layer, so only the mean of many is a prediction. A state's shares are as the DFT code divides it among the atoms, and another division would give other shares.", "zero_of_the_shifts": "The blank only adds HfO₂ to HfO₂, which should shift nothing, yet its vacuum step lies 0.26 ± 0.05 V from that of the stack with no layer, for an unknown cause. So the zero of these shifts is unsure by about that much, and those from the blank were mostly more negative than the measured ones.", "threshold_shift_of_all_cells_V": {"mean": -0.454, "standard_error": 0.081, "cells": 127, "mean_from_the_stack_with_no_layer": -0.193}, "r2SCAN": {"vacuum_step_hafnia_less_silica_eV": -0.1, "slab_gap_eV": 3.2, "highest_filled_state_shares": {"Si": 0.0, "O": 0.95, "Hf": 0.05, "Ga": 0.0, "Ca": 0.0}, "lowest_empty_state_shares": {"Si": 0.05, "O": 0.55, "Hf": 0.02, "Ga": 0.34, "Ca": 0.04}, "threshold_shift_V": -1.922, "largest_force_left_eV_per_angstrom": 0.095, "dopants": {"Ca": {"effective_coordination_number": 4.83, "oxygen_bond_angstrom": 2.341, "share_of_its_oxygens_on_Si": 0.61, "share_of_its_oxygens_on_Hf": 0.44}, "Ga": {"effective_coordination_number": 3.65, "oxygen_bond_angstrom": 1.817, "share_of_its_oxygens_on_Si": 0.54, "share_of_its_oxygens_on_Hf": 0.38}}, "Si_O_Si_bridges": 44, "oxygens_on_one_Si": 9, "O_O_bonds": 0}, "structure_from_the_learned_potentials": {"cell_angstrom": [10.5, 10.5, 29.0], "elements": "Si O Si O Si O Si Si O O O Si O Si O O O Si O O O O Si O Si O O O O Si O O O O O O Si Si Si Si Si O O O O O Si O O O O O O O O O Si O O O Si Si O O O Si O Si O O Si Si O O Hf Hf O O Hf O Hf O O O O Hf Hf O Hf O Hf O O Hf O O O O O Hf O Hf O O O O Hf O O O O Hf O O Hf O O Hf Hf O O Hf O Hf Hf O Hf O O O Hf O O O Hf O O O O O O Hf Hf O O O O O Ga O Ca O O Ca O Ca Ca O O Ga Ga Ga", "tags": "010100001111110111111101100110010010111010000111100000100001010011010010121221122121122112221112211121211111221211112211122212121221221222121222111111111111111111", "positions_angstrom": [[3.743, 9.258, 7.552], [5.582, 0.433, 10.677], [0.996, 9.025, 6.711], [3.443, 4.516, 14.212], [5.669, 6.847, 7.718], [3.729, 0.395, 7.766], [1.188, 6.043, 6.391], [9.689, 3.949, 6.16], [3.287, 0.905, 15.196], [4.586, 0.72, 13.121], [7.212, 5.213, 10.905], [5.919, 1.744, 9.748], [1.055, 10.185, 10.297], [0.938, 6.241, 11.264], [6.398, 7.084, 9.143], [5.937, 8.383, 15.46], [2.171, 0.732, 12.636], [5.28, 8.346, 13.985], [0.362, 5.035, 10.309], [8.82, 8.664, 13.636], [5.16, 6.842, 13.408], [10.327, 6.809, 12.281], [3.985, 4.706, 6.513], [8.452, 3.171, 12.083], [1.021, 1.806, 12.37], [5.349, 4.508, 5.587], [6.988, 3.467, 7.42], [6.246, 2.873, 10.815], [6.232, 1.79, 15.956], [10.188, 5.199, 8.826], [9.614, 4.097, 7.787], [9.04, 0.721, 10.781], [8.946, 6.193, 9.11], [3.477, 3.138, 6.751], [1.497, 7.524, 10.474], [4.702, 2.614, 8.833], [5.864, 0.165, 12.284], [8.852, 7.396, 12.699], [1.999, 4.643, 13.508], [4.295, 1.884, 7.448], [6.989, 3.895, 11.781], [2.595, 9.152, 6.403], [4.532, 5.652, 7.763], [8.241, 4.316, 5.454], [0.747, 9.041, 8.321], [2.098, 5.602, 12.2], [3.058, 10.455, 13.826], [8.062, 7.547, 11.268], [8.393, 6.154, 13.763], [8.18, 1.117, 6.416], [0.695, 7.567, 6.044], [9.844, 1.242, 8.426], [0.072, 10.287, 6.222], [0.232, 5.026, 5.574], [0.696, 2.071, 10.784], [2.716, 5.594, 5.988], [6.854, 4.629, 6.269], [5.634, 1.477, 6.636], [7.288, 1.22, 8.827], [6.114, 4.008, 13.135], [9.772, 1.103, 6.774], [8.66, 1.534, 12.135], [5.046, 8.304, 7.216], [3.22, 8.6, 8.945], [6.042, 9.138, 12.754], [7.645, 6.53, 10.063], [6.85, 6.189, 6.779], [1.7, 8.838, 9.583], [0.929, 5.877, 8.002], [10.278, 2.436, 5.976], [10.437, 0.87, 9.932], [7.044, 1.832, 7.331], [4.249, 1.432, 19.845], [3.088, 3.199, 21.533], [5.66, 1.384, 17.924], [1.839, 6.691, 23.119], [5.942, 4.945, 23.543], [9.48, 4.964, 19.931], [2.972, 10.12, 19.356], [0.693, 4.942, 23.546], [1.84, 3.193, 23.119], [4.389, 3.162, 17.872], [8.337, 3.192, 21.533], [4.404, 10.24, 17.867], [9.512, 3.353, 17.981], [9.751, 8.441, 22.015], [7.089, 3.193, 23.12], [4.281, 6.732, 17.829], [2.983, 3.151, 19.355], [0.695, 8.442, 23.54], [4.502, 8.445, 22.015], [5.616, 10.195, 21.73], [4.25, 4.941, 19.774], [5.518, 5.021, 18.095], [0.838, 5.29, 14.509], [0.695, 1.443, 23.542], [8.336, 6.696, 21.533], [9.457, 1.551, 19.897], [1.506, 6.633, 17.711], [5.598, 8.471, 18.063], [3.136, 4.946, 23.491], [8.075, 6.714, 19.422], [0.365, 6.69, 21.73], [1.92, 9.58, 17.526], [4.299, 8.437, 19.786], [1.729, 8.415, 19.652], [8.16, 10.204, 19.388], [9.454, 8.393, 19.847], [0.367, 3.193, 21.729], [3.086, 10.192, 21.531], [1.779, 1.3, 19.319], [9.752, 4.941, 22.016], [1.748, 5.022, 19.769], [6.905, 5.02, 19.645], [0.173, 1.697, 18.157], [1.578, 9.752, 14.542], [8.386, 1.447, 23.491], [1.838, 10.192, 23.116], [0.217, 8.384, 18.148], [1.526, 3.356, 17.899], [7.279, 0.924, 12.725], [9.752, 1.444, 22.015], [5.944, 1.443, 23.545], [7.088, 6.694, 23.118], [8.11, 3.27, 19.455], [3.137, 8.443, 23.49], [2.889, 6.726, 19.364], [3.136, 1.445, 23.484], [6.915, 10.094, 17.733], [8.383, 4.944, 23.488], [4.502, 4.944, 22.016], [6.82, 6.758, 17.701], [8.387, 8.444, 23.491], [8.336, 10.195, 21.534], [0.344, 4.989, 18.371], [5.616, 3.194, 21.731], [3.087, 6.694, 21.533], [5.945, 8.446, 23.542], [9.735, 10.26, 18.118], [0.363, 10.192, 21.729], [6.941, 8.45, 19.611], [4.504, 1.443, 22.014], [7.09, 10.194, 23.12], [5.616, 6.695, 21.728], [0.419, 1.267, 16.222], [3.732, 8.933, 13.946], [10.04, 1.348, 13.043], [6.997, 1.484, 19.445], [5.206, 5.273, 14.168], [10.227, 8.368, 16.146], [1.674, 7.603, 15.393], [9.464, 6.589, 17.938], [8.799, 3.57, 15.192], [4.662, 2.473, 14.566], [5.839, 4.732, 15.798], [9.818, 10.241, 14.842], [8.071, 7.531, 15.79], [6.933, 3.447, 17.773], [1.414, 3.198, 13.081], [7.182, 3.372, 15.943], [1.888, 0.224, 16.134], [9.556, 4.859, 14.29]]}, "structure_after_r2SCAN": {"cell_angstrom": [10.5, 10.5, 29.0], "elements": "Si O Si O Si O Si Si O O O Si O Si O O O Si O O O O Si O Si O O O O Si O O O O O O Si Si Si Si Si O O O O O Si O O O O O O O O O Si O O O Si Si O O O Si O Si O O Si Si O O Hf Hf O O Hf O Hf O O O O Hf Hf O Hf O Hf O O Hf O O O O O Hf O Hf O O O O Hf O O O O Hf O O Hf O O Hf Hf O O Hf O Hf Hf O Hf O O O Hf O O O Hf O O O O O O Hf Hf O O O O O Ga O Ca O O Ca O Ca Ca O O Ga Ga Ga", "tags": "010100001111110111111101100110010010111010000111100000100001010011010010121221122121122112221112211121211111221211112211122212121221221222121222111111111111111111", "positions_angstrom": [[3.743, 9.258, 7.552], [5.618, 0.473, 10.683], [0.996, 9.025, 6.711], [3.48, 4.697, 14.192], [5.669, 6.847, 7.718], [3.729, 0.395, 7.766], [1.188, 6.043, 6.391], [9.689, 3.949, 6.16], [3.274, 1.116, 15.071], [4.65, 0.862, 13.09], [7.208, 5.278, 10.897], [5.935, 1.77, 9.748], [1.078, 10.226, 10.273], [0.946, 6.264, 11.236], [6.398, 7.084, 9.143], [5.988, 8.575, 15.479], [2.272, 0.84, 12.48], [5.33, 8.511, 14.007], [0.376, 5.042, 10.298], [8.863, 8.741, 13.558], [5.196, 7.02, 13.414], [10.312, 6.808, 12.234], [3.985, 4.706, 6.513], [8.495, 3.268, 12.016], [1.102, 1.908, 12.285], [5.349, 4.508, 5.587], [6.988, 3.467, 7.42], [6.29, 2.926, 10.761], [6.231, 1.964, 15.834], [10.188, 5.199, 8.826], [9.614, 4.097, 7.787], [9.075, 0.78, 10.777], [8.946, 6.193, 9.11], [3.477, 3.138, 6.751], [1.479, 7.556, 10.454], [4.702, 2.614, 8.833], [5.931, 0.283, 12.295], [8.861, 7.455, 12.652], [2.041, 4.74, 13.477], [4.295, 1.884, 7.448], [7.009, 3.951, 11.748], [2.595, 9.152, 6.403], [4.532, 5.652, 7.763], [8.241, 4.316, 5.454], [0.747, 9.041, 8.321], [2.137, 5.688, 12.159], [3.106, 10.617, 13.741], [8.076, 7.62, 11.219], [8.394, 6.22, 13.712], [8.18, 1.117, 6.416], [0.695, 7.567, 6.044], [9.844, 1.242, 8.426], [0.072, 10.287, 6.222], [0.232, 5.026, 5.574], [0.739, 2.142, 10.699], [2.716, 5.594, 5.988], [6.854, 4.629, 6.269], [5.634, 1.477, 6.636], [7.288, 1.22, 8.827], [6.098, 4.096, 13.066], [9.772, 1.103, 6.774], [8.726, 1.641, 12.107], [5.046, 8.304, 7.216], [3.22, 8.6, 8.945], [6.117, 9.271, 12.782], [7.656, 6.571, 10.056], [6.85, 6.189, 6.779], [1.704, 8.866, 9.583], [0.929, 5.877, 8.002], [10.278, 2.436, 5.976], [10.463, 0.911, 9.923], [7.044, 1.832, 7.331], [4.33, 1.686, 19.646], [3.176, 3.451, 21.347], [5.702, 1.618, 17.841], [1.927, 6.943, 22.933], [6.03, 5.198, 23.357], [9.566, 5.207, 19.746], [3.036, 10.342, 19.175], [0.781, 5.194, 23.36], [1.928, 3.446, 22.933], [4.423, 3.416, 17.682], [8.425, 3.445, 21.347], [4.454, 10.472, 17.684], [9.562, 3.609, 17.774], [9.839, 8.694, 21.829], [7.177, 3.446, 22.934], [4.336, 6.961, 17.633], [3.038, 3.403, 19.164], [0.783, 8.694, 23.354], [4.59, 8.698, 21.829], [5.704, 10.447, 21.544], [4.326, 5.192, 19.597], [5.592, 5.261, 17.939], [0.846, 5.349, 14.446], [0.782, 1.696, 23.356], [8.424, 6.949, 21.347], [9.549, 1.803, 19.696], [1.571, 6.874, 17.54], [5.671, 8.714, 17.852], [3.224, 5.199, 23.305], [8.136, 6.949, 19.261], [0.453, 6.942, 21.544], [1.982, 9.768, 17.347], [4.371, 8.675, 19.59], [1.791, 8.649, 19.491], [8.226, 10.441, 19.211], [9.525, 8.632, 19.67], [0.455, 3.446, 21.543], [3.174, 10.445, 21.346], [1.858, 1.532, 19.089], [9.84, 5.194, 21.83], [1.824, 5.254, 19.577], [6.985, 5.246, 19.481], [0.23, 1.954, 17.965], [1.607, 9.939, 14.403], [8.474, 1.699, 23.305], [1.926, 10.444, 22.93], [0.277, 8.621, 18.0], [1.578, 3.599, 17.707], [7.346, 1.048, 12.71], [9.84, 1.696, 21.829], [6.032, 1.696, 23.359], [7.176, 6.947, 22.932], [8.191, 3.507, 19.288], [3.224, 8.696, 23.304], [2.97, 6.966, 19.188], [3.224, 1.698, 23.298], [6.978, 10.355, 17.574], [8.471, 5.197, 23.302], [4.59, 5.197, 21.83], [6.878, 6.963, 17.556], [8.475, 8.696, 23.305], [8.424, 10.448, 21.348], [0.414, 5.232, 18.187], [5.704, 3.446, 21.545], [3.175, 6.946, 21.347], [6.033, 8.699, 23.356], [9.798, 10.489, 17.922], [0.451, 10.445, 21.543], [7.016, 8.689, 19.412], [4.592, 1.696, 21.828], [7.178, 10.446, 22.934], [5.703, 6.948, 21.542], [0.427, 1.489, 16.032], [3.79, 9.102, 13.96], [10.126, 1.472, 12.976], [7.072, 1.717, 19.324], [5.261, 5.422, 14.091], [10.316, 8.546, 15.99], [1.813, 7.82, 15.327], [9.506, 6.821, 17.747], [8.795, 3.572, 14.974], [4.653, 2.654, 14.513], [5.959, 4.933, 15.692], [9.819, 10.37, 14.763], [8.172, 7.622, 15.728], [6.969, 3.627, 17.642], [1.53, 3.284, 13.0], [7.221, 3.503, 15.821], [1.88, 0.437, 15.99], [9.58, 4.919, 14.197]]}, "run_times": ["melt and quench of 2 cells with the learned potential PET-MAD, 64 runs (162 atoms): 1,924 to 5,153 s each on 4 vCPUs (AMD EPYC, Intel Xeon).", "r²SCAN relaxation, 127 runs (162 atoms): 104 to 951 s each on 16 vCPUs (AMD EPYC, Intel Xeon).", "HSE06 single point, 4 runs (162 atoms): 453 to 1,264 s each on 16 vCPUs (AMD EPYC, Intel Xeon)."]}